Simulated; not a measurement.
{"material": "amorphous Si₆₉Al₁₃Mg₁₀B₈ oxynitride with 7% N", "family": "silicate glasses and oxynitrides", "design": {"base": "Si", "second": "Al", "second_percent": 13, "third": "B", "third_percent": 8, "fourth": "Mg", "fourth_percent": 10, "nitrogen": 7}, "nominal_atomic_percent": {"Al": 4.75, "B": 2.93, "Mg": 3.66, "N": 4.44, "O": 58.99, "Si": 25.23}, "method": "One cell of this glass, which learned potentials quenched from the melt and DFT then relaxed. One cell's values scatter about the glass's. Springs kept the hot anions from pairing. So fast a quench leaves more disorder than a real glass has, and the composition may really crystallise or unmix. VASP then calculated the cells in r²SCAN+rVV10 at one k-point, without spin. A cell counts as relaxed if no force is over 0.15 eV/Å. A learned potential proposes how the ions follow a strain or a field, and directions in which it slides are pinned. That can leave one cell's modulus a fifth too high. The moduli are Voigt's averages, an upper bound. Neighbours are counted within 1.32 times the cation's usual distance to its three nearest anions, and their means are over the cations. The mean bond length averages each kind of bond's median. The formation energy is from the elements' crystals and molecules, whose runs had their own cutoff and k-meshes, with no correction. The electrons' responses are plain r²SCAN's. The spectrum is of independent electrons on a finer mesh, with the empty bands raised by HSE06's shift. Tauc's line is fitted where α is 30,000 to 200,000 per cm, and no gap is given where it ends well below the cells' lowest transitions. The index is at 633 nm, from ε∞ in a finite field, with that spectrum's dispersion.", "check_against_measurements": {"summary": "Against measurements on dense films and bulk glasses of oxides and oxynitrides, this method's mean error, and its root-mean-square error in a change, were: density 1% low and 5% (45 cases); Young's modulus 18% low and 21% (29 cases); index 1% high and 3% (34 cases); dielectric constant κ 3% low and 37% (76 cases); Tauc gap 13% low and 23% (31 cases, and 1 with no value). Over amorphous materials of all sorts, they were 1% high and 2% for 50 bond lengths, and 1% high and 13% for 53 coordination numbers. No formation energy or thermal conductivity was compared.", "properties": {"density": {"bar": "met", "least_change_taken_as_resolved": "12%"}, "Young's modulus": {"bar": "missed, with an error in a change of 21% (23% among films), against a bar of 11% and 64% for predicting no change", "least_change_taken_as_resolved": "26%"}, "refractive index": {"bar": "missed, with an error in a change of 4.1% among films, against a bar of 3.5% and 19% for predicting no change", "least_change_taken_as_resolved": "7%"}, "dielectric constant κ": {"bar": "missed, with an error in a change of 37% (45% among films), against a bar of 15% and 90% for predicting no change", "least_change_taken_as_resolved": "57%"}, "Tauc gap": {"bar": "missed, with an error in a change of 23%, against a bar of 9% and 39% for predicting no change", "least_change_taken_as_resolved": "26%"}, "mean bond length": {"bar": "missed, with an error in a change of 2.7% among films, against a bar of 2% and 22% for predicting no change", "least_change_taken_as_resolved": "4%"}, "mean coordination number": {"bar": "missed, with an error in a change of 13% (15% among films), against a bar of 10% and 69% for predicting no change", "least_change_taken_as_resolved": "17%"}}}, "atoms_in_the_cell": {"Al": 5, "B": 4, "Mg": 3, "N": 5, "O": 59, "Si": 25}, "density_g_per_cm3": 2.566, "youngs_modulus_gpa": 99.141, "mean_coordination": 3.973, "mean_bond_length_angstrom": 1.68, "formation_energy_ev_per_atom": -2.791, "bulk_modulus_gpa": 63.367, "shear_modulus_gpa": 40.001, "failures": [], "structure_from_the_learned_potential": {"cubic_cell_side_angstrom": 10.865, "positions_angstrom": {"Al": [[7.778, 4.094, 5.962], [3.334, 10.006, 3.988], [0.789, 8.266, 4.309], [1.238, 6.242, 6.939], [4.471, 8.45, 1.093]], "B": [[9.992, 2.157, 9.733], [7.79, 2.726, 9.591], [7.157, 5.621, 8.071], [4.865, 2.323, 7.129]], "Mg": [[9.793, 4.512, 8.147], [1.041, 3.773, 0.222], [10.802, 0.075, 3.216]], "N": [[8.52, 9.002, 6.597], [9.029, 0.708, 2.568], [10.324, 3.982, 1.388], [8.828, 2.047, 8.77], [2.306, 8.951, 5.042]], "O": [[6.635, 1.613, 3.807], [5.846, 5.811, 8.343], [2.042, 0.321, 3.439], [10.035, 1.335, 10.831], [3.745, 6.973, 0.526], [8.141, 2.41, 6.11], [8.028, 5.449, 1.5], [0.015, 3.162, 9.54], [4.438, 1.078, 7.444], [4.963, 6.988, 4.767], [10.411, 9.563, 4.639], [5.389, 2.477, 5.881], [5.588, 10.466, 9.798], [7.345, 2.347, 1.477], [4.716, 3.331, 8.028], [4.895, 1.266, 0.794], [6.658, 7.154, 2.76], [6.214, 8.566, 7.13], [0.067, 4.598, 3.961], [3.163, 0.823, 9.711], [0.657, 8.052, 2.569], [0.175, 7.95, 10.694], [4.173, 5.208, 6.389], [8.262, 3.787, 10.332], [0.391, 9.077, 7.022], [2.913, 4.521, 1.024], [9.036, 7.882, 1.581], [6.687, 0.18, 6.047], [4.455, 8.759, 2.928], [9.28, 5.082, 5.969], [6.615, 9.044, 4.477], [3.58, 9.841, 0.613], [6.128, 8.591, 0.599], [7.728, 8.887, 9.329], [0.369, 6.76, 5.322], [7.675, 4.406, 7.761], [8.015, 6.678, 8.05], [4.262, 4.807, 3.588], [3.573, 5.264, 9.246], [7.925, 10.587, 0.271], [4.491, 0.281, 4.564], [10.501, 10.045, 1.246], [6.504, 2.371, 9.923], [6.503, 4.87, 5.101], [9.063, 6.511, 3.754], [0.07, 6.306, 8.291], [5.243, 3.717, 1.329], [9.672, 5.752, 10.32], [2.658, 10.148, 7.591], [1.551, 4.529, 6.87], [10.551, 2.857, 6.871], [1.945, 2.442, 5.232], [1.431, 5.725, 10.457], [1.954, 1.929, 7.726], [9.868, 0.428, 6.627], [2.384, 7.469, 7.307], [3.09, 2.678, 2.779], [0.474, 2.183, 3.131], [8.802, 3.169, 3.55]], "Si": [[9.245, 1.839, 7.095], [2.036, 8.936, 6.721], [1.309, 2.958, 6.654], [5.992, 2.437, 0.633], [2.002, 1.931, 3.701], [10.006, 9.728, 6.238], [6.967, 9.476, 5.982], [4.994, 5.383, 4.971], [10.303, 3.477, 2.959], [3.005, 0.757, 8.108], [8.183, 6.772, 2.406], [5.772, 1.097, 5.057], [6.822, 9.616, 10.456], [7.942, 1.898, 2.918], [9.075, 4.675, 0.545], [4.536, 4.934, 7.962], [3.063, 5.734, 10.716], [0.134, 6.554, 9.892], [9.257, 0.28, 0.972], [3.937, 3.958, 2.246], [10.065, 5.719, 4.739], [10.553, 8.418, 1.326], [5.679, 7.974, 3.739], [7.648, 8.239, 7.88], [4.295, 0.135, 10.652]]}}, "structure_relaxed_by_dft": {"cubic_cell_side_angstrom": 10.838, "positions_angstrom": {"Al": [[7.765, 4.079, 5.938], [3.327, 9.975, 3.981], [0.811, 8.235, 4.295], [1.247, 6.222, 6.92], [4.457, 8.43, 1.101]], "B": [[9.969, 2.148, 9.695], [7.762, 2.721, 9.543], [7.134, 5.59, 8.058], [4.843, 2.321, 7.117]], "Mg": [[9.779, 4.503, 8.111], [1.039, 3.757, 0.206], [10.77, 0.074, 3.219]], "N": [[8.502, 8.972, 6.582], [8.998, 0.71, 2.573], [10.296, 3.972, 1.374], [8.802, 2.02, 8.739], [2.319, 8.92, 5.046]], "O": [[6.603, 1.628, 3.787], [5.824, 5.789, 8.333], [2.028, 0.301, 3.425], [10.024, 1.334, 10.802], [3.73, 6.954, 0.549], [8.121, 2.395, 6.075], [7.994, 5.437, 1.485], [0.013, 3.166, 9.497], [4.429, 1.068, 7.424], [4.952, 6.979, 4.764], [10.393, 9.515, 4.62], [5.362, 2.486, 5.865], [5.574, 10.44, 9.77], [7.338, 2.368, 1.464], [4.68, 3.325, 8.018], [4.908, 1.25, 0.823], [6.643, 7.142, 2.76], [6.193, 8.547, 7.122], [0.086, 4.592, 3.947], [3.168, 0.852, 9.707], [0.675, 8.018, 2.555], [0.174, 7.955, 10.649], [4.148, 5.193, 6.371], [8.246, 3.784, 10.277], [0.401, 9.042, 7.015], [2.883, 4.507, 1.026], [9.019, 7.87, 1.573], [6.672, 0.192, 6.038], [4.44, 8.745, 2.925], [9.263, 5.068, 5.957], [6.6, 9.037, 4.468], [3.562, 9.817, 0.621], [6.115, 8.574, 0.607], [7.719, 8.858, 9.314], [0.381, 6.743, 5.313], [7.65, 4.372, 7.738], [7.998, 6.647, 8.034], [4.239, 4.802, 3.579], [3.543, 5.256, 9.228], [7.908, 10.579, 0.269], [4.472, 0.286, 4.55], [10.484, 10.028, 1.258], [6.472, 2.38, 9.887], [6.489, 4.862, 5.091], [9.043, 6.496, 3.745], [0.068, 6.294, 8.255], [5.217, 3.721, 1.306], [9.642, 5.753, 10.29], [2.661, 10.103, 7.616], [1.551, 4.512, 6.859], [10.523, 2.84, 6.837], [1.95, 2.424, 5.216], [1.411, 5.721, 10.438], [1.945, 1.906, 7.705], [9.856, 0.42, 6.582], [2.396, 7.435, 7.317], [3.091, 2.654, 2.766], [0.47, 2.175, 3.123], [8.778, 3.184, 3.546]], "Si": [[9.219, 1.82, 7.066], [2.051, 8.903, 6.721], [1.308, 2.94, 6.636], [5.979, 2.44, 0.627], [1.997, 1.913, 3.686], [9.993, 9.687, 6.22], [6.949, 9.459, 5.978], [4.977, 5.372, 4.96], [10.281, 3.475, 2.944], [3.003, 0.748, 8.105], [8.164, 6.757, 2.393], [5.752, 1.106, 5.043], [6.813, 9.597, 10.434], [7.92, 1.909, 2.912], [9.045, 4.665, 0.529], [4.505, 4.927, 7.947], [3.04, 5.726, 10.698], [0.124, 6.553, 9.855], [9.241, 0.293, 0.977], [3.917, 3.946, 2.239], [10.052, 5.708, 4.727], [10.539, 8.403, 1.319], [5.667, 7.964, 3.735], [7.635, 8.209, 7.864], [4.289, 0.139, 10.64]]}}, "run_times": ["melt and quench on the learned potential PET-MAD-S 1.6 (with VASP's single points, to correct its pressure), 6 runs (99 to 101 atoms): 6,330 to 10,276 s each on 4 vCPUs (AMD EPYC).", "r²SCAN+rVV10 relaxation in VASP, 6 runs (99 to 101 atoms): 267 to 481 s each on 16 vCPUs (AMD EPYC).", "r²SCAN response to a field in VASP, 4 runs (99 to 101 atoms): 1,280 to 1,515 s each on 16 vCPUs (AMD EPYC).", "r²SCAN response to a field in VASP (again, by damped steps, as the Born charges had missed their sum rule), 2 runs (99 to 101 atoms): 2,775 to 2,835 s each on 16 vCPUs (AMD EPYC).", "r²SCAN+rVV10 force constants in VASP, 4 runs (99 to 101 atoms): 654 to 792 s each on 16 vCPUs (AMD EPYC).", "r²SCAN+rVV10 elastic constants in VASP, 6 runs (99 to 101 atoms): 819 to 1,549 s each on 16 vCPUs (AMD EPYC).", "HSE06 levels in VASP, 4 runs (99 to 101 atoms): 111 to 176 s each on 16 vCPUs (AMD EPYC).", "r²SCAN optical spectrum in VASP, 4 runs (99 to 101 atoms): 425 to 658 s each on 16 vCPUs (AMD EPYC, Intel Xeon)."]}